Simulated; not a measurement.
{"formula": "Nb3Sb", "space_group": "Pm-3n", "property": "Raman spectrum", "method": {"name": "harmonic modes at Γ, from force constants by perturbation theory in r²SCAN", "program": "The DFT code, with our own scripts for the modes and their symmetries", "known_error": "In our tests on 8 metals, half of 23 measured Raman lines were met within 2.1%, but three were 13 to 15% off."}, "notes": ["The lines' areas aren't calculated.", "The k-points can move a metal's low modes far: in our tests a denser mesh raised one by half in one metal, and made a large imaginary one real in another.", "The values leave out spin–orbit coupling."], "caution": "Some of these results are doubtful; see the notes after them.", "structure": {"cell": {"a": 5.281}, "sites": [["Nb", "6c", 0.25, 0, 0.5], ["Sb", "2a", 0, 0, 0]], "relaxed_in": "r²SCAN", "starting_structure": "a measured one from the Crystallography Open Database"}, "values": {"lines_allowed_by_symmetry": 2, "strongest_line_cm-1": null, "strongest_line_percent_of_area": null, "strongest_line_efficiency_1e-9_per_cm_per_sr": null, "total_efficiency_1e-9_per_cm_per_sr": null, "lines": [{"frequency_cm-1": 168, "symmetry": "T2g", "kinetic_energy_and_motion": "Nb 100%"}, {"frequency_cm-1": 244, "symmetry": "Eg", "kinetic_energy_and_motion": "Nb 100%"}], "optical_modes_by_where_symmetry_allows_them": {"Raman": "Eg + T2g", "infrared": "2T1u", "neither Raman nor infrared": "A2g + T1g + 2T2u"}}, "ground_state": {"method": "r²SCAN", "program": "dft", "energy_above_hull_meV_per_atom": 0, "magnetic_order": "none"}, "notes_on_the_results": {"notes": ["In r²SCAN the crystal has no gap, so any laser would be in resonance.", "A separate calculation of its harmonic spectrum, by frozen waves, found no imaginary mode at its own wavevectors."]}, "run_times": {"this_property": ["r²SCAN DFPT Γ-point phonons with their ground state (8 atoms, 686 k-points): 2.6 min on 16 vCPUs (AMD EPYC)."]}}